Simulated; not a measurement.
{"formula": "HfZr2RhAu2Al3", "space_group": "Amm2", "property": "optical response and colour of a metal", "method": {"name": "r²SCAN", "program": "dft", "known_error": "In our tests on 21 metals, its reflectance near 633 nm missed the measured one by 4 percentage points in the median, but by 19 to 28 in copper, TiN and AuAl₂, and in an earlier test by 38 in VN."}, "notes": ["The spectrum is that of independent particles, without local fields or spin–orbit coupling. The free electrons' damping isn't calculated, but taken as 0.1 eV. The transitions between bands are smeared by 0.1 eV, and their lifetimes, which would smooth peaks and dips, are left out.", "A reflectance is a flat surface's at normal incidence, and the colour is that of its mirror reflection in daylight. They and ε are means over polarisations. The film is free-standing and has that mean ε, and the sunlight is AM1.5G. The sphere is far smaller than the wavelength, and a value for a range is a mean over photon energy. The dip is the lowest clear local minimum from 390 to 750 nm, and its place is only rough.", "r²SCAN puts the filled d bands of Au too high, so any transitions from them begin too low, in a true metal by some tenths of an eV.", "The lowest plasmon is taken as the first energy at which ε₁ rises through zero with an ε₂ under 2, or under 5 if that zero is sharp. The strongest peak of energy loss can lie far higher. Over 8 eV ε₁ often grazes zero, so the plasmon can be many eV wide, and another zero could have counted. Its energy hasn't been tested against measurement."], "structure": {"cell": {"a": 4.115, "b": 11.615, "c": 6.759}, "sites": [["Hf", "2a", 0, 0, 0], ["Zr", "4d", 0, 0.205, 0.3875], ["Rh", "2a", 0, 0, 0.5973], ["Au", "4e", 0.5, 0.1648, 0.0915], ["Al", "2b", 0.5, 0, 0.3541], ["Al", "4e", 0.5, 0.1204, 0.7119]], "relaxed_in": "r²SCAN", "starting_structure": "a calculated one from the Open Quantum Materials Database"}, "values": {"unscreened_plasma_energy_of_free_electrons_eV": 2.87, "least_unscreened_plasma_energy_over_polarisations_eV": 2.11, "polarisation_of_plasmon_and_onset": "along a", "lowest_plasmon_eV": 15.77, "interband_onset_eV": null, "reflectance_percent": {"450 nm": 51, "550 nm": 47, "633 nm": 52, "650 nm": 52}, "permittivity_at_633_nm": {"ε1": 1.0, "ε2": 20}, "dip_in_reflectance": {"wavelength_nm": 520, "reflectance_percent": 47}, "interband_ε2": {"0.5 eV": 40, "0.75 eV": 31, "1 eV": 30, "1.25 eV": 30, "1.5 eV": 28, "2 eV": 19, "3 eV": 12, "5 eV": 9.6}, "colour_CIELAB": {"L*": 75, "a*": 4, "b*": -2, "C*": 4}, "sunlight_absorbed_by_an_opaque_piece_percent": 46, "daylight_through_a_10_nm_film_percent": 26, "width_of_hyperbolic_range_eV": 0.0, "absorption_of_a_small_sphere_in_water_um2_per_um3": {"400 to 700 nm": 15, "700 to 1350 nm": 5.1}, "mean_interband_ε2_from_800_to_2500_nm": 32}, "ground_state": {"method": "r²SCAN", "program": "dft", "energy_above_hull_meV_per_atom": 0, "magnetic_order": "none"}, "notes_on_the_results": {"notes": ["The free electrons' plasma energy is 2.87 eV (3.9 along a, 2.1 along b and 2.2 along c). The plasmon is given for light polarised along a, where the crystal conducts best. That polarisation's ε₁ first rises through zero at 1.25 eV, but with an ε₂ of 23 that is too damped to count as a plasmon. The lowest zero that is sharp, or has little loss, is the plasmon at 15.77 eV.", "Up to 8 eV, the mean ε₂ of the transitions between bands has local peaks of 15 at 3.6 eV, 12 at 4.6 eV and 8.9 at 7.0 eV. For light polarised along a, the ε₂ of the transitions between bands is already over 1 at 0.3 eV, the lowest energy that is looked at, so no onset is given. A clear window, in which it stays under 1 just above the plasmon, is looked for only where the plasmon lies under 5 eV.", "At 633 nm, by axis, ε is 2.8 + 13i along a, −0.78 + 24i along b and 1.1 + 22i along c. Depending on the polarisation, it reflects 43% along a, 57% along b and 55% along c, a contrast of 15 points by the unrounded values.", "Between 0.5 and 5 eV, a small sphere of it in water absorbs with its most prominent peak at 4.16 eV, where its cross-section for each volume is 42 μm² per μm³ and ε is 0.42 + 7.7i for the polarisation that absorbs most. The sphere's plasmon needs ε₁ near −3.5 and a small ε₂.", "From 0.42 eV to 1.25 eV, ε₁ is negative for one polarisation and positive for another, and that is the widest of several such stretches. But to count as hyperbolic it has to be larger in size than ε₂ in both, and no such range is 0.05 eV wide. Within that stretch it comes nearest at 0.72 eV, where ε is −31 + 37i along a, 24 + 31i along b and 18 + 37i along c."]}, "run_times": {"this_property": ["r²SCAN single point with independent-particle optics (9 atoms, 384 k-points, 192-point k-mesh for the optics, 126 bands, k·p interpolation between the k-points): 1.7 min on 4 vCPUs (AMD EPYC)."]}}